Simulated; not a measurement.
{"material": "Nb₃Ga on 4H-SiC(000-1)", "family": "contacts to silicon carbide", "design": {"semiconductor": "4H-SiC", "face": "(000-1)", "contact": "Nb3Ga"}, "name": "Nb₃Ga on 4H-SiC(000-1)", "semiconductor": "4H-SiC", "semiconductor_face": "(000-1)", "contact": "Nb3Ga", "contact_structure": "relaxed from COD 1522559", "contact_space_group": "Pm-3n", "spin": "none, so any magnetic order is left out", "terminating_element": null, "segregated_element": null, "method": "Periodic cells of alternating semiconductor and contact, each with two interfaces and its own orientation of the contact, which takes the strain. The learned potential PET-MAD chose each cell's endings and arrangement. Our DFT code then relaxed all but the semiconductor's middle in r²SCAN (PAW, 480 eV). A barrier joins r²SCAN's Fermi level to the bulk's HSE06 band edges through the electrostatic potential in that middle, with spin–orbit coupling in the valence edge. It is the named face's, and the interface energy is the mean of that face's and the opposite one's. The interface energy is against the bulk semiconductor and the strained contact, whose strain energy is the learned potential's, at the chemical potentials given, which are in the middle of any range that is left free, and against the pure element for any added atoms. That with no reservoir has each cell at the potentials that favour it least, of those that the two crystals allow. A relaxation has settled once its forces are under 0.12 eV/Å and the next step promises under 0.03 eV, or once they are under 0.35 eV/Å and two steps have gained under 0.03 eV.", "check_against_measurements": {"summary": "This method failed its comparison with measurements on such contacts. Against 8 published barriers of cleanly laid or reacted contacts on bare 6H-SiC, it was 0.39 eV off (root mean square), and 0.18 eV too high on average. Seven more, on oxygen-covered 3C-SiC, were 0.71 eV too low. Over all 15, the difference between two contacts was 0.51 eV off, which is worse than the 0.41 eV of predicting none, and had the right sign in only 12 of 23 pairs that differ by 0.2 eV or more. Most compounds, and interface energies, are unchecked. The calculated gaps are 0.11 to 0.14 eV under the measured ones in Hara's thesis (Kyoto University). So these values are this method's, and aren't known to be a real contact's.", "properties": {}}, "notes": ["with one cell, the barrier is that of the arrangement found, and another search could give a different one", "on this polar face the barrier is rough, as the potential's slope in the semiconductor's middle is followed in a straight line to the face", "every interface is clean and at 0 K; the search lets the outer 3 to 4 Å of each crystal mix, which for a reactive metal can take up most or all of the contact, as that may be only 11 Å thick", "the search is short and can miss the lowest arrangement, and the barriers have no image lowering or band bending", "the k-mesh is shifted to leave out the zone's centre, so states at a band's very edge aren't sampled; a negative barrier means that the Fermi level lies in the band, and its size is rough", "VASP supplied the band edges' small steps from the k-mesh to the true extrema, and the spin–orbit shift", "the search could add or remove outer atoms, so the element that meets the contact needn't be the one that usually ends this face"], "electron_barrier_eV": 1.32, "hole_barrier_eV": 1.82, "hse06_band_gap_eV": 3.14, "interface_energy_J_per_m2": 1.38, "interface_energy_with_no_reservoir_J_per_m2": 1.72, "values_are": "means over the cells", "cells_without_a_result": 0, "barrier_standard_error_eV": 0.27, "barrier_standard_error_is": "from the 0.27 eV by which such a contact's cells usually scatter", "chemical_potentials_against_the_elements_eV": {"Si": -0.36, "C": -0.36, "Nb": -0.16, "Ga": -0.47}, "cells": [{"contact_face": "(210)", "contact_strains_percent": [6.6, 3.2], "area_angstrom2": 65.5, "formula": "C65Ga12Nb36Si73", "electron_barrier_eV": 1.32, "hole_barrier_eV": 1.82, "interface_energy_J_per_m2": 1.38, "rough_electron_barrier_at_the_opposite_face_eV": 0.94, "k_mesh": [6, 2, 1], "largest_force_eV_per_angstrom": 0.227, "relaxation_settled": true, "thickest_mixed_layer_angstrom": 0.0, "contact_atoms": 48, "contact_atoms_over_3.6_angstrom_from_the_semiconductors": 30, "structure_from_the_learned_potential": {"lattice_angstrom": [[4.614, 2.664, 0.0], [-6.152, 10.655, 0.0], [-0.44, 0.006, 35.701]], "species": ["Nb", "Nb", "Nb", "Nb", "Nb", "Ga", "Nb", "Ga", "Nb", "Ga", "Ga", "Nb", "Nb", "Nb", "Nb", "C", "Nb", "Si", "Si", "Si", "Si", "Si", "Si", "Si", "Si", "C", "C", "C", "C", "C", "C", "C", "C", "Si", "Si", "Si", "Si", "Si", "Si", "Si", "Si", "C", "C", "C", "C", "C", "C", "C", "C", "Si", "Si", "Si", "Si", "Si", "Si", "Si", "Si", "C", "C", "C", "C", "C", "C", "C", "C", "Si", "Si", "Si", "Si", "Si", "Si", "Si", "Si", "C", "C", "C", "C", "C", "C", "C", "C", "Si", "Si", "Si", "Si", "Si", "Si", "Si", "Si", "C", "C", "C", "C", "C", "C", "C", "C", "Si", "Si", "Si", "Si", "Si", "Si", "Si", "Si", "C", "C", "C", "C", "C", "C", "C", "C", "Si", "Si", "Si", "Si", "Si", "Si", "Si", "Si", "C", "C", "C", "C", "C", "C", "C", "C", "Si", "Si", "Si", "Si", "Si", "Si", "Si", "Si", "C", "C", "C", "C", "C", "C", "C", "C", "Si", "Si", "Si", "Si", "Si", "Si", "Si", "Si", "Si", "Nb", "Nb", "Nb", "Nb", "Nb", "Nb", "Ga", "Ga", "Nb", "Ga", "Nb", "Nb", "Nb", "Nb", "Nb", "Ga", "Nb", "Ga", "Nb", "Nb", "Nb", "Nb", "Nb", "Ga", "Nb", "Ga", "Nb", "Nb", "Nb", "Nb", "Nb", "Ga"], "cartesian_positions_angstrom": [[-0.018, 10.529, -15.264], [0.022, 2.053, -15.041], [2.33, 3.412, -15.042], [-0.267, 5.368, -14.927], [-3.409, 10.839, -14.938], [-1.679, 8.117, -14.816], [1.306, 8.246, -14.465], [-1.333, 12.859, -14.174], [2.339, 5.948, -13.236], [0.521, 3.751, -12.896], [-1.779, 10.982, -12.763], [-1.232, 6.271, -12.475], [-3.406, 8.863, -12.538], [-0.152, 8.974, -12.364], [1.604, 1.028, -12.365], [1.58, 7.704, -12.28], [3.237, 3.487, -12.264], [1.527, 7.905, -10.41], [-1.532, 2.711, -10.437], [-1.595, 7.981, -10.398], [0.048, 5.297, -10.4], [-3.055, 10.675, -10.374], [-0.048, 10.676, -10.343], [1.526, 2.705, -10.344], [-6.101, 10.641, -10.339], [-1.56, 6.188, -9.832], [-0.01, 8.86, -9.816], [-3.103, 8.89, -9.782], [3.1, 3.58, -9.781], [1.566, 0.91, -9.757], [1.543, 6.194, -9.719], [-0.006, 3.562, -9.725], [-1.542, 11.552, -9.696], [-1.536, 6.205, -7.902], [-0.005, 8.873, -7.898], [-3.086, 8.884, -7.871], [3.084, 3.566, -7.879], [1.541, 6.209, -7.851], [-0.001, 3.56, -7.853], [1.548, 0.902, -7.858], [-1.541, 11.55, -7.831], [-3.079, 7.099, -7.287], [-0.01, 7.103, -7.271], [-1.538, 9.76, -7.264], [-1.54, 4.448, -7.249], [-4.61, 9.777, -7.249], [0.004, 1.78, -7.252], [1.544, 4.438, -7.245], [3.076, 1.791, -7.244], [-3.076, 12.438, -5.344], [0.002, 1.778, -5.348], [-1.536, 9.763, -5.354], [-4.609, 9.771, -5.346], [-0.005, 7.104, -5.359], [-3.077, 7.101, -5.365], [1.542, 4.44, -5.347], [-1.538, 4.446, -5.35], [-1.536, 11.542, -4.728], [1.54, 0.89, -4.722], [0.001, 8.879, -4.731], [-3.074, 8.876, -4.73], [1.536, 6.218, -4.728], [-1.541, 6.22, -4.728], [3.079, 3.555, -4.719], [-0.0, 3.554, -4.724], [-1.538, 11.543, -2.832], [1.538, 0.888, -2.832], [0.0, 8.879, -2.832], [-3.076, 8.879, -2.832], [1.538, 6.215, -2.832], [-1.538, 6.215, -2.832], [3.076, 3.552, -2.832], [0.0, 3.552, -2.832], [0.0, 10.655, -2.209], [-3.076, 10.655, -2.209], [-3.076, 5.327, -2.209], [-1.538, 7.991, -2.209], [-1.538, 2.664, -2.209], [0.0, 5.327, -2.209], [0.0, 0.0, -2.209], [1.538, 2.664, -2.209], [0.0, 10.655, -0.315], [-3.076, 10.655, -0.315], [-3.076, 5.327, -0.315], [-1.538, 7.991, -0.315], [-1.538, 2.664, -0.315], [0.0, 5.327, -0.315], [0.0, 0.0, -0.315], [1.538, 2.664, -0.315], [-1.538, 11.543, 0.315], [1.538, 0.888, 0.315], [0.0, 8.879, 0.315], [-3.076, 8.879, 0.315], [1.538, 6.215, 0.315], [-1.538, 6.215, 0.315], [3.076, 3.552, 0.315], [0.0, 3.552, 0.315], [-1.538, 11.543, 2.203], [1.538, 0.888, 2.203], [0.0, 8.879, 2.203], [-3.076, 8.879, 2.203], [1.538, 6.215, 2.203], [-1.538, 6.215, 2.203], [3.076, 3.552, 2.203], [0.0, 3.552, 2.203], [-3.076, 12.431, 2.826], [0.0, 1.776, 2.826], [-1.538, 9.767, 2.826], [-4.614, 9.767, 2.826], [0.0, 7.103, 2.826], [-3.076, 7.103, 2.826], [1.538, 4.44, 2.826], [-1.538, 4.44, 2.826], [-3.07, 12.432, 4.722], [0.01, 1.774, 4.71], [-1.544, 9.771, 4.732], [-4.62, 9.765, 4.731], [-0.003, 7.097, 4.715], [-3.082, 7.096, 4.72], [1.546, 4.446, 4.706], [-1.541, 4.44, 4.714], [-1.546, 11.55, 5.406], [1.55, 0.888, 5.366], [-0.012, 8.868, 5.352], [-3.085, 8.874, 5.362], [1.536, 6.215, 5.357], [-1.54, 6.215, 5.356], [3.084, 3.554, 5.337], [0.011, 3.553, 5.318], [0.02, 3.557, 7.176], [3.091, 3.575, 7.211], [-3.101, 8.846, 7.24], [-0.022, 8.844, 7.233], [-1.546, 6.202, 7.245], [1.564, 0.905, 7.253], [1.543, 6.215, 7.257], [-1.547, 11.551, 7.328], [-1.514, 2.677, 7.802], [-3.073, 5.319, 7.849], [-0.004, 5.307, 7.848], [-0.032, 10.609, 7.866], [1.572, 2.697, 7.848], [0.012, 0.062, 7.895], [-1.575, 7.973, 7.896], [-3.089, 10.612, 7.924], [-1.236, 2.714, 9.669], [0.079, 10.17, 9.698], [0.084, 0.709, 9.685], [-3.077, 5.576, 9.739], [-0.027, 5.08, 9.737], [1.364, 2.817, 9.759], [-3.116, 10.337, 9.803], [-1.822, 7.989, 9.807], [-1.7, 12.265, 11.129], [1.733, 6.25, 11.398], [-4.297, 11.565, 11.65], [-1.244, 6.338, 11.69], [-1.55, 9.772, 11.833], [-3.913, 8.567, 11.897], [3.06, 3.85, 11.992], [0.108, 3.692, 12.1], [0.725, 8.38, 12.997], [-1.74, 12.567, 13.612], [-3.386, 10.185, 14.096], [-1.893, 7.566, 14.036], [1.168, 2.09, 14.017], [0.746, 5.525, 14.055], [-1.626, 4.215, 14.086], [-0.453, 10.439, 14.615], [3.118, 4.031, 15.049], [0.681, 8.341, 15.836], [-1.022, 5.957, 16.288], [0.515, 3.225, 16.237], [-5.259, 10.583, 16.276], [-2.91, 11.921, 16.292], [-2.505, 8.566, 16.359], [1.923, 6.167, 16.746], [-0.504, 10.449, 17.495], [3.102, 4.076, 17.984], [1.426, 1.651, 18.477], [-3.148, 9.68, 18.608], [-2.765, 6.331, 18.574], [-0.427, 7.658, 18.559], [-0.114, 4.302, 18.491], [-1.761, 12.557, 18.933], [1.888, 6.146, 19.618]]}, "structure_relaxed_in_r2scan": {"lattice_angstrom": [[4.614, 2.664, 0.0], [-6.152, 10.655, 0.0], [-0.794, 0.03, 35.602]], "species": ["Nb", "Nb", "Nb", "Nb", "Nb", "Ga", "Nb", "Ga", "Nb", "Ga", "Ga", "Nb", "Nb", "Nb", "Nb", "C", "Nb", "Si", "Si", "Si", "Si", "Si", "Si", "Si", "Si", "C", "C", "C", "C", "C", "C", "C", "C", "Si", "Si", "Si", "Si", "Si", "Si", "Si", "Si", "C", "C", "C", "C", "C", "C", "C", "C", "Si", "Si", "Si", "Si", "Si", "Si", "Si", "Si", "C", "C", "C", "C", "C", "C", "C", "C", "Si", "Si", "Si", "Si", "Si", "Si", "Si", "Si", "C", "C", "C", "C", "C", "C", "C", "C", "Si", "Si", "Si", "Si", "Si", "Si", "Si", "Si", "C", "C", "C", "C", "C", "C", "C", "C", "Si", "Si", "Si", "Si", "Si", "Si", "Si", "Si", "C", "C", "C", "C", "C", "C", "C", "C", "Si", "Si", "Si", "Si", "Si", "Si", "Si", "Si", "C", "C", "C", "C", "C", "C", "C", "C", "Si", "Si", "Si", "Si", "Si", "Si", "Si", "Si", "C", "C", "C", "C", "C", "C", "C", "C", "Si", "Si", "Si", "Si", "Si", "Si", "Si", "Si", "Si", "Nb", "Nb", "Nb", "Nb", "Nb", "Nb", "Ga", "Ga", "Nb", "Ga", "Nb", "Nb", "Nb", "Nb", "Nb", "Ga", "Nb", "Ga", "Nb", "Nb", "Nb", "Nb", "Nb", "Ga", "Nb", "Ga", "Nb", "Nb", "Nb", "Nb", "Nb", "Ga"], "cartesian_positions_angstrom": [[0.062, 10.524, -15.279], [0.055, 2.112, -15.089], [2.329, 3.469, -15.042], [-0.259, 5.452, -14.948], [-3.361, 10.887, -14.868], [-1.634, 8.116, -14.834], [1.305, 8.186, -14.448], [-1.332, 12.929, -14.238], [2.403, 5.923, -13.28], [0.488, 3.828, -12.915], [-1.678, 11.141, -12.695], [-1.189, 6.298, -12.537], [-3.282, 8.914, -12.612], [-0.12, 9.033, -12.308], [1.616, 0.994, -12.328], [1.58, 7.66, -12.316], [3.214, 3.408, -12.28], [1.543, 7.899, -10.438], [-1.538, 2.706, -10.469], [-1.605, 7.98, -10.427], [0.036, 5.311, -10.422], [-3.031, 10.66, -10.385], [-0.025, 10.701, -10.347], [1.506, 2.695, -10.361], [-6.109, 10.613, -10.344], [-1.561, 6.186, -9.813], [-0.002, 8.866, -9.826], [-3.088, 8.896, -9.736], [3.091, 3.566, -9.8], [1.564, 0.895, -9.763], [1.54, 6.193, -9.73], [-0.014, 3.563, -9.74], [-1.534, 11.539, -9.672], [-1.54, 6.205, -7.903], [0.0, 8.87, -7.909], [-3.078, 8.883, -7.851], [3.08, 3.556, -7.893], [1.54, 6.206, -7.867], [-0.005, 3.556, -7.869], [1.55, 0.893, -7.866], [-1.536, 11.544, -7.821], [-3.08, 7.096, -7.27], [-0.008, 7.1, -7.268], [-1.53, 9.755, -7.245], [-1.541, 4.443, -7.246], [-4.608, 9.775, -7.23], [0.003, 1.774, -7.259], [1.544, 4.433, -7.249], [3.075, 1.786, -7.238], [-3.08, 12.436, -5.346], [-0.001, 1.776, -5.357], [-1.534, 9.759, -5.35], [-4.61, 9.77, -5.341], [-0.004, 7.101, -5.363], [-3.078, 7.097, -5.362], [1.54, 4.437, -5.355], [-1.539, 4.442, -5.355], [-1.539, 11.541, -4.723], [1.536, 0.89, -4.718], [0.001, 8.875, -4.724], [-3.074, 8.874, -4.723], [1.536, 6.215, -4.726], [-1.54, 6.216, -4.725], [3.077, 3.554, -4.718], [0.0, 3.551, -4.724], [-1.538, 11.543, -2.832], [1.538, 0.888, -2.832], [0.0, 8.879, -2.832], [-3.076, 8.879, -2.832], [1.538, 6.215, -2.832], [-1.538, 6.215, -2.832], [3.076, 3.552, -2.832], [0.0, 3.552, -2.832], [0.0, 10.655, -2.209], [-3.076, 10.655, -2.209], [-3.076, 5.327, -2.209], [-1.538, 7.991, -2.209], [-1.538, 2.664, -2.209], [0.0, 5.327, -2.209], [0.0, 0.0, -2.209], [1.538, 2.664, -2.209], [0.0, 10.655, -0.315], [-3.076, 10.655, -0.315], [-3.076, 5.327, -0.315], [-1.538, 7.991, -0.315], [-1.538, 2.664, -0.315], [0.0, 5.327, -0.315], [0.0, 0.0, -0.315], [1.538, 2.664, -0.315], [-1.538, 11.543, 0.315], [1.538, 0.888, 0.315], [0.0, 8.879, 0.315], [-3.076, 8.879, 0.315], [1.538, 6.215, 0.315], [-1.538, 6.215, 0.315], [3.076, 3.552, 0.315], [0.0, 3.552, 0.315], [-1.538, 11.543, 2.203], [1.538, 0.888, 2.203], [0.0, 8.879, 2.203], [-3.076, 8.879, 2.203], [1.538, 6.215, 2.203], [-1.538, 6.215, 2.203], [3.076, 3.552, 2.203], [0.0, 3.552, 2.203], [-3.076, 12.431, 2.826], [0.0, 1.776, 2.826], [-1.538, 9.767, 2.826], [-4.614, 9.767, 2.826], [0.0, 7.103, 2.826], [-3.076, 7.103, 2.826], [1.538, 4.44, 2.826], [-1.538, 4.44, 2.826], [-3.076, 12.425, 4.737], [-0.004, 1.773, 4.733], [-1.549, 9.765, 4.735], [-4.633, 9.768, 4.745], [0.003, 7.098, 4.703], [-3.075, 7.107, 4.711], [1.536, 4.444, 4.712], [-1.529, 4.44, 4.712], [-1.552, 11.536, 5.412], [1.537, 0.892, 5.382], [0.0, 8.872, 5.313], [-3.097, 8.876, 5.361], [1.545, 6.217, 5.327], [-1.535, 6.217, 5.32], [3.062, 3.548, 5.347], [0.008, 3.557, 5.356], [0.01, 3.576, 7.252], [3.064, 3.566, 7.235], [-3.097, 8.846, 7.261], [-0.002, 8.85, 7.18], [-1.529, 6.229, 7.196], [1.532, 0.889, 7.285], [1.557, 6.231, 7.206], [-1.55, 11.52, 7.351], [-1.535, 2.681, 7.814], [-3.042, 5.333, 7.769], [0.006, 5.373, 7.851], [-0.013, 10.583, 7.892], [1.544, 2.682, 7.899], [-0.029, 0.03, 7.898], [-1.547, 7.984, 7.834], [-3.109, 10.605, 7.942], [-1.314, 2.623, 9.702], [0.055, 10.012, 9.724], [-0.066, 0.579, 9.716], [-3.163, 5.377, 9.666], [0.036, 5.849, 9.671], [1.23, 2.653, 9.803], [-3.177, 10.325, 9.828], [-1.333, 8.019, 9.742], [-1.894, 12.084, 11.128], [1.694, 6.165, 11.47], [-4.501, 11.398, 11.64], [-1.516, 6.242, 11.66], [-1.719, 9.6, 11.84], [-4.104, 8.401, 11.923], [2.828, 3.668, 11.901], [-0.073, 3.644, 11.939], [0.527, 8.259, 12.978], [-1.957, 12.471, 13.591], [-3.59, 10.108, 14.079], [-2.083, 7.443, 13.973], [0.995, 1.976, 13.952], [0.54, 5.453, 13.978], [-1.8, 4.169, 14.041], [-0.668, 10.359, 14.563], [2.922, 3.977, 15.001], [0.532, 8.346, 15.802], [-1.202, 5.948, 16.249], [0.316, 3.207, 16.134], [-5.485, 10.563, 16.219], [-3.136, 11.901, 16.212], [-2.673, 8.545, 16.311], [1.717, 6.158, 16.658], [-0.739, 10.5, 17.392], [2.879, 4.092, 17.878], [1.184, 1.676, 18.401], [-3.394, 9.736, 18.53], [-3.031, 6.413, 18.487], [-0.765, 7.804, 18.463], [-0.334, 4.299, 18.426], [-2.013, 12.591, 18.82], [1.597, 6.245, 19.462]]}}], "notes_on_the_results": {"notes": ["the search could add or remove atoms at the chemical potentials given, as if from a reservoir, and the interface energy includes what that gained; had the two crystals been their only source, with pure elements left over, the same cells would give 1.72 J/m², or less if those elements reacted in turn"]}, "run_times": ["structure search with the learned potential PET-MAD (186 atoms): 767 s on 16 vCPUs (AMD EPYC).", "r²SCAN relaxation in our DFT code (186 atoms): 578 s on 16 vCPUs (AMD EPYC).", "r²SCAN single point in our DFT code (186 atoms): 835 s on 16 vCPUs (Intel Xeon)."]}